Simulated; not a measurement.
{"formula": "BiSiTe3", "space_group": "P-31m", "property": "Seebeck coefficient against doping and temperature", "of": {"carriers": "holes"}, "method": {"name": "Boltzmann equation at a constant relaxation time, on r²SCAN's bands with spin–orbit coupling and without rVV10", "program": "The DFT code and BoltzTraP2 26.3.1", "known_error": "In our tests on 18 doped crystals with gaps under 1 eV in r²SCAN, it missed 76 measured coefficients by 24 μV/K in the median, and nine in ten by under 100."}, "notes": ["BoltzTraP2 interpolated the bands from 92 k-points that symmetry leaves distinct, and misses further points near the edges by about 2 meV.", "The undoped values hang on the gap, and the coefficient above all on the assumption that electrons and holes have the same relaxation time. At 300 K they hold only for a perfect crystal, since a real one's defects can outnumber so few carriers.", "Each mass is that of one parabolic band with as many holes and the same conductivity or Seebeck coefficient. Those are of the holes alone, and count the undoped crystal's own among them.", "The values without an axis are for grains of all orientations side by side.", "While one sign of carrier conducts, the coefficient depends on how the relaxation time changes with energy, and not on its length. The second set of values has scattering in proportion to the density of states, which in doped crystals missed measurements by more, nearly always falling short, and sometimes had the wrong sign.", "Doping only moves the Fermi level in the static crystal's bands, which is crude at 10²¹ per cm³. Phonon drag and polarons are left out, and whether the crystal can be so doped or so heated isn't calculated.", "The remaining notes are on the crystal's structure and ground state.", "The ground state's two gaps alone don't show whether spin–orbit coupling has inverted the bands.", "Without spin–orbit coupling, the gap in r²SCAN+rVV10 of a compound of Pb, Bi or Po can be far wider than the real one, as it is in PbTe and Bi₂Te₃.", "With spin–orbit coupling a gap in r²SCAN+rVV10 is usually too narrow, unless the bands are inverted, so it needn't be nearer the real one than the gap without."], "caution": "Some of these results are doubtful; see the notes after them.", "values": {"net_doping_per_cm3": [1e+18, 1e+19, 1e+20, 1e+21], "seebeck_coefficient_microvolt_per_K": {"300 K": [356, 197, 107, 47], "600 K": [28, 317, 186, 77], "900 K": [-39, 154, 240, 100]}, "seebeck_coefficient_with_scattering_by_density_of_states_microvolt_per_K": {"300 K": [238, 80, 43, 18], "600 K": [-182, 125, 81, 29], "900 K": [-150, -99, 101, 40]}, "seebeck_coefficient_by_axis_microvolt_per_K": {"a": {"300 K": [349, 196, 114, 48], "600 K": [-57, 313, 194, 77], "900 K": [-96, 96, 245, 100]}, "c": {"300 K": [366, 198, 95, 44], "600 K": [323, 324, 172, 75], "900 K": [218, 312, 232, 100]}}, "conductivity_over_relaxation_time_1e18_per_ohm_m_s": {"300 K": [0.07, 0.6, 4.7, 43], "600 K": [0.18, 0.53, 4.6, 41], "900 K": [0.83, 0.88, 4.5, 39]}, "conductivity_over_relaxation_time_by_axis_1e18_per_ohm_m_s": {"a": {"300 K": [0.065, 0.54, 4.4, 45], "600 K": [0.2, 0.5, 4.5, 43], "900 K": [1.0, 0.97, 4.5, 40]}, "c": {"300 K": [0.08, 0.72, 5.3, 39], "600 K": [0.12, 0.58, 4.9, 38], "900 K": [0.45, 0.69, 4.5, 36]}}, "undoped_seebeck_coefficient_microvolt_per_K": {"300 K": -232, "600 K": -124, "900 K": -62}, "undoped_seebeck_coefficient_with_scattering_by_density_of_states_microvolt_per_K": {"300 K": -352, "600 K": -218, "900 K": -152}, "undoped_seebeck_coefficient_by_axis_microvolt_per_K": {"a": {"300 K": -324, "600 K": -188, "900 K": -116}, "c": {"300 K": 239, "600 K": 211, "900 K": 198}}, "undoped_conductivity_over_relaxation_time_1e18_per_ohm_m_s": {"300 K": 0.0058, "600 K": 0.2, "900 K": 0.85}, "undoped_conductivity_over_relaxation_time_by_axis_1e18_per_ohm_m_s": {"a": {"300 K": 0.0073, "600 K": 0.25, "900 K": 1.1}, "c": {"300 K": 0.0028, "600 K": 0.093, "900 K": 0.44}}, "undoped_carriers_of_each_sign_per_cm3": {"300 K": 2.2e+16, "600 K": 1e+18, "900 K": 6.2e+18}, "fermi_level_below_the_valence_band_top_eV": {"300 K": [-0.03, 0.04, 0.15, 0.4], "600 K": [-0.13, -0.03, 0.12, 0.38], "900 K": [-0.16, -0.11, 0.07, 0.36]}, "conductivity_mass_in_electron_masses": {"300 K": [0.4, 0.47, 0.6, 0.66], "600 K": [0.54, 0.56, 0.61, 0.68], "900 K": [0.61, 0.61, 0.63, 0.73]}, "seebeck_mass_in_electron_masses": {"300 K": [0.35, 0.43, 0.84, 1.6], "600 K": [0.68, 0.71, 0.92, 1.3], "900 K": [0.91, 0.92, 1.0, 1.2]}, "highest_power_factor_over_relaxation_time_1e10_W_per_m_K2_s": {"300 K": 9.4, "600 K": 25, "900 K": 42}, "doping_at_that_power_factor_per_cm3": {"300 K": 1e+21, "600 K": 8e+20, "900 K": 6e+20}, "seebeck_coefficient_at_that_power_factor_microvolt_per_K": {"300 K": 48, "600 K": 89, "900 K": 128}, "with_a_coefficient_of_at_least_100_microvolt_per_K": {"highest_power_factor_over_relaxation_time_1e10_W_per_m_K2_s": {"300 K": 5.6, "600 K": 25}, "doping_at_that_power_factor_per_cm3": {"300 K": 1e+20, "600 K": 6e+20}, "seebeck_coefficient_at_that_power_factor_microvolt_per_K": {"300 K": 101, "600 K": 101}}, "gap_of_these_bands_eV": 0.25}, "structure": {"cell": {"a": 7.294, "c": 7.306}, "sites": [["Bi", "2c", "1/3", "2/3", 0], ["Si", "2e", 0, 0, 0.1584], ["Te", "6k", 0.3265, 0, 0.2725]], "relaxed_in": "r²SCAN+rVV10", "starting_structure": "a calculated one, made by putting other elements into a structure from the Materials Project or the Crystallography Open Database and relaxing it with the learned potential PET-OMat"}, "ground_state": {"method": "r²SCAN+rVV10", "program": "dft", "energy_above_hull_meV_per_atom": 0, "magnetic_order": "none"}, "notes_on_the_results": {"notes": ["The undoped crystal's own electrons and holes change the coefficient by 10 μV/K or more up to 10¹⁹ per cm³ at 600 K and up to 10¹⁹ at 900 K, and the second set's often at heavier doping and lower temperature too. Those values, of which some even have their sign reversed, hang on the gap, and on giving electrons and holes the same relaxation time. r²SCAN usually makes a gap too narrow. HSE06 gives these bands a gap of 0.34 eV.", "The bands have a gap of 0.25 eV, against a gap of 0.97 eV without spin–orbit coupling.", "Within 0.3 eV of their top, the valence bands have maxima at A (one valley). Valleys with a barrier of under 15 meV between them count as one.", "The highest power factor is sought among the dopings of 10¹⁷ to 10²¹ per cm³ that give the coefficient the carriers' own sign, and leave the Fermi level within 0.5 eV of the gap. At 300 and 600 K its coefficient is under 100 μV/K in size, so the carriers' own conduction of heat would leave a poor thermoelectric."]}, "run_times": {"this_property": ["r²SCAN single point, 2 runs (10 atoms): 8 s (4×4×4 k-mesh) and 16 s (5×5×5 k-mesh) on 4 vCPUs (Intel Xeon).", "r²SCAN single point with band energies, 2 runs (10 atoms, 4×4×4 k-mesh): 8 s (bands at 10 k-points) and 12 s (bands at 34 k-points) on 4 vCPUs (AMD EPYC).", "r²SCAN+SOC single point with band energies, 4 runs (10 atoms, 4×4×4 k-mesh): from 12 s (bands at 6 k-points) to 36 s (bands at 79 k-points) on 16 vCPUs (AMD EPYC), summing to 81 s.", "BoltzTraP2, band interpolation and Boltzmann transport (10 atoms, 6 bands, 92 irreducible k-points): 5 s on 4 vCPUs (AMD EPYC).", "BoltzTraP2, band interpolation and search for valleys (10 atoms, 6 bands, 92 irreducible k-points): 3 s on 4 vCPUs (AMD EPYC).", "Together these used 25 vCPU-minutes."]}}